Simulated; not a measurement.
{"formula": "CoGa2S4", "space_group": "I-4", "property": "lattice thermal conductivity", "of": {"temperature_K": 600}, "method": {"name": "the phonons' Boltzmann equation with three-phonon, four-phonon and isotope scattering but none by spins, and wave-like tunnelling between branches, on forces from r²SCAN", "program": "The DFT code, phono3py 4.13 and FourPhonon 1.3, with our own scripts for the force constants", "known_error": "In our test of r²SCAN near 300 K on 44 crystals that are bonded in three dimensions, it lay typically 13% above single crystals' measured values and 50% above polycrystals', and one in ten was off by a factor of 2. None of those was a metal or a magnet, or held hydrogen."}, "notes": ["The crystal is taken as perfectly ordered, and any mixing of its elements on one kind of site, as in a solid solution, would usually lower the conductivity, and greatly if their masses differ widely.", "The conductivity is a mean over directions, for the perfect lattice as it is at 0 K, whether or not that survives to this temperature.", "The force constants were fitted to the forces in 100 randomly displaced supercells, with Born charges found by perturbation theory with PBEsol+U, on the crystal as relaxed in that, with a U of 3.32 eV on Co.", "The strongest bonds set the cubic forces' share, which says little of a loosely held atom.", "The carriers' medians are weighted by the heat that each mode carries, and that of the free path needn't be the product of the other two. These medians follow whichever modes still carry the heat, so more scattering can raise them.", "Branches are counted from the lowest at each wavevector.", "The phonons' mesh has 1,694 wavevectors, and a listed mode's share of the heat is that of all its equivalent wavevectors together. The modes nearest Γ also stand for the longer waves that the mesh misses, so their shares, and those of the lowest frequencies, depend on the mesh.", "Tunnelling between branches is in the conductivity, and is left out of the shares of the heat and of the medians.", "The grains' walls are taken to scatter every phonon. The values by axis within one grain have the bulk crystal's tunnelling.", "An element's sites are numbered in the order in which the structure lists them.", "The heat capacity and the diffusivity too are the vibrations' alone.", "Wavevectors q are in the reciprocal axes of the conventional cell.", "The remaining notes are on the crystal's structure and ground state.", "r²SCAN can choose the wrong magnetic order, or give one to a crystal that really has none."], "caution": "The crystal's structure or ground state is in some doubt; see the notes after the results.", "values": {"conductivity_W_per_m_K": 7.6, "conductivity_by_axis_W_per_m_K": {"a": 6.9, "b": 6.9, "c": 9.0}, "isotopically_pure_conductivity_W_per_m_K": 7.7, "conductivity_in_100_nm_grains_W_per_m_K": 4.3, "conductivity_by_axis_within_one_100_nm_grain_W_per_m_K": {"a": 3.9, "b": 3.9, "c": 5.1}, "frequency_below_which_heat_is_carried_in_100_nm_grains_cm-1": {"50%": 65, "90%": 117}, "percent_of_heat_by_the_lowest_three_branches_in_100_nm_grains": 83, "lattice_thermal_diffusivity_mm2_per_s": 3.9, "isochoric_heat_capacity_MJ_per_m3_K": 1.94, "heat_carriers": {"median_free_path_nm": 71, "median_speed_km_per_s": 2.8, "median_lifetime_ps": 22, "percent_of_heat_capacity_that_carries_half_the_heat": 1.0}, "frequency_below_which_heat_is_carried_cm-1": {"50%": 53, "90%": 101}, "percent_of_heat_by_frequency_cm-1": {"0 to 20": 9, "20 to 40": 25, "40 to 60": 26, "60 to 80": 22, "80 to 100": 7, "100 to 120": 5, "120 to 140": 3, "over 140": 3}, "percent_of_heat_by_branch": {"1": 35, "2": 25, "3": 29, "4": 2, "5": 3, "6": 2, "7 to 21": 3}, "modes_that_carry_the_most_heat": [{"branch": 3, "at": "q = (1/11, 0, 0)", "equivalent_wavevectors": 4, "frequency_cm-1": 25, "speed_km_per_s": 4.3, "lifetime_ps": 100, "percent_of_heat": 3.5}, {"branch": 3, "at": "q = (1/11, 0, 1/7)", "equivalent_wavevectors": 8, "frequency_cm-1": 37, "speed_km_per_s": 4.9, "lifetime_ps": 47, "percent_of_heat": 3.3}, {"branch": 1, "at": "q = (1/11, 0, 1/7)", "equivalent_wavevectors": 8, "frequency_cm-1": 17, "speed_km_per_s": 2.3, "lifetime_ps": 170, "percent_of_heat": 2.7}, {"branch": 3, "at": "q = (0, 0, 1/7)", "equivalent_wavevectors": 2, "frequency_cm-1": 21, "speed_km_per_s": 4.6, "lifetime_ps": 170, "percent_of_heat": 2.4}, {"branch": 1, "at": "q = (1/11, 0, 0)", "equivalent_wavevectors": 4, "frequency_cm-1": 19, "speed_km_per_s": 3.2, "lifetime_ps": 94, "percent_of_heat": 1.8}, {"branch": 2, "at": "q = (1/11, 0, 0)", "equivalent_wavevectors": 4, "frequency_cm-1": 19, "speed_km_per_s": 3.3, "lifetime_ps": 88, "percent_of_heat": 1.8}, {"branch": 1, "at": "q = (1/11, 0, 2/7)", "equivalent_wavevectors": 8, "frequency_cm-1": 27, "speed_km_per_s": 2.9, "lifetime_ps": 78, "percent_of_heat": 1.4}, {"branch": 2, "at": "q = (1/11, 1/11, 1/7)", "equivalent_wavevectors": 8, "frequency_cm-1": 25, "speed_km_per_s": 2.9, "lifetime_ps": 65, "percent_of_heat": 1.4}], "heat_capacity_weighted_anharmonic_linewidth_percent_of_frequency": 1.5, "cubic_forces_at_classical_thermal_displacements_percent_of_harmonic": 25, "four_phonon_percent_of_heat_carrying_phonons_scattering": 12, "tunnelling_percent_of_conductivity": 1}, "structure": {"cell": {"a": 5.275, "c": 10.401}, "sites": [["Co", "2a", 0, 0, 0], ["Ga", "2b", 0, 0, 0.5], ["Ga", "2c", 0, 0.5, 0.25], ["S", "8g", 0.2452, 0.2546, 0.872]], "relaxed_in": "r²SCAN", "starting_structure": "a calculated one from the Materials Project"}, "ground_state": {"method": "r²SCAN", "program": "dft", "energy_above_hull_meV_per_atom": 0, "magnetic_order": "antiferromagnetic"}, "notes_on_the_results": {"notes": ["The forces are those of the antiferromagnetic state that was calculated, at 0 K. Its spins then have less symmetry than the crystal, so the fit averages the force constants over their domains, and misses the harmonic forces by 0.9%. Heat that the spins carry is left out, and so is their scattering of phonons. That scattering would lower the lattice's part, above all where the spins are disordered. In our test at 300 K, MnF₂, MnO and MnTe, and NiO and Fe₂O₃ with a U, came out at 0.7 to 1.4 times their measured conductivities, but Cr₂O₃ at 3.4 times.", "The conductivity would be 14% higher without four-phonon scattering, and unchanged in the relaxation-time approximation.", "Our own correction for the longest sound waves, which phono3py's mesh samples poorly, gives 10% of the conductivity.", "By the fitted force constants, the lowest optical mode at Γ is 122 cm⁻¹, moving the atoms mostly perpendicular to c, with 50% of its kinetic energy on Ga (34% on Ga2 and 17% on Ga1), 33% on S and 16% on Co; and the lowest mode of the waves that double the cell, at q = (1/2, 0, 1/2), is 65 cm⁻¹, with 53% of its kinetic energy on Ga (30% on Ga2 and 22% on Ga1), 33% on S and 14% on Co.", "A separate calculation of its harmonic spectrum, by frozen waves, found no imaginary mode at its own wavevectors.", "The remaining notes are on the crystal's structure and ground state.", "Without a U, the gap in r²SCAN of a compound with moments on an open d shell can be several times too narrow."]}, "run_times": {"this_property": ["Drawing of randomly displaced supercells: 1 s on 4 vCPUs (AMD EPYC).", "r²SCAN single point, 14 runs (spin-polarised): from 3 s (56 atoms, 2×2×2 k-mesh) to 4 s (70 atoms, 2×2×2 k-mesh) on one H100 GPU, summing to 51 s.", "r²SCAN single point, 59 runs (spin-polarised): from 30 s (42 atoms, 2×2×2 k-mesh) to 8.2 min (70 atoms, 8 k-points) on 4 vCPUs, summing to 1.8 h.", "r²SCAN single point, 31 runs (spin-polarised): from 14 s (56 atoms, 6 k-points) to 73 s (70 atoms, 8 k-points) on 16 vCPUs, summing to 17 min.", "PBEsol+U single point, 4 runs (14 atoms, spin-polarised): from 13 s (24 k-points, light settings) to 17 s (40 k-points) on 4 vCPUs (AMD EPYC), summing to 57 s.", "PBEsol+U single point (14 atoms, 140 k-points, spin-polarised): 18 s on 16 vCPUs (AMD EPYC).", "PBEsol+U search for the lowest filling of the orbitals, 2 runs (14 atoms, 12 k-points, spin-polarised, light settings): 12 to 14 s each on 4 vCPUs (AMD EPYC).", "PBEsol+U relaxation (14 atoms, 40 k-points, spin-polarised, 5 steps): 9 s on 16 vCPUs (AMD EPYC).", "PBEsol+U single point with band energies, 3 runs (14 atoms, 140 k-points, spin-polarised): from 17 s (bands at 15 k-points) to 34 s (bands at 142 k-points) on 16 vCPUs (AMD EPYC), summing to 77 s.", "PBEsol+U DFPT permittivity and Born charges with their ground state (14 atoms, 60 k-points, 576-point k-mesh for the field's response in a reduced basis, spin-polarised): 5.2 min on one H100 GPU.", "phono3py and FourPhonon, phonon Boltzmann transport with three-phonon scattering and randomly sampled four-phonon processes, after a fit of force constants to given forces (7 atoms, 1,694 three-phonon q-points): 4.2 min on 16 vCPUs (AMD EPYC).", "Together these used 14 vCPU-hours and 6.0 min of an H100."]}}